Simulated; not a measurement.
{"property": "core-level binding energies and their shifts (XPS)", "surface": "amorphous SiO₂ with 4.1 Si–CH₃ per nm²", "species": "OH (hydroxyl radical), after a reaction on the surface. Its O is bonded to 1 Si of the surface. CH3 came loose from the slab. Within the slab 1 Si–C bond opened.", "structure_from": "r²SCAN+rVV10 in our DFT code relaxed it, after a search with a learned potential. That search was for the whole adsorbate and met this product on the way, so other products may lie lower, and the barrier to it wasn't calculated. In that functional it lies at -2.52 eV from the clean slab and the free adsorbate.", "series": ["Core levels of the products of the adsorption of OHx on amorphous SiO₂ with 4.1 Si–CH₃ per nm², changing the number of H", "Core levels of the products of the adsorption of the radicals CH3, NH2, OH and F on amorphous SiO₂ with 4.1 Si–CH₃ per nm², changing the element", "Core levels of the products of the adsorption of OH on the metals, nitrides and oxides that meet in selective deposition, changing the surface", "Core levels of the products of the adsorption of OH on amorphous SiO₂, changing how the surface is ended"], "slab": "The slab was cut from a glass that the learned potential PET-MAD-S 1.6 quenched from the melt, and that r²SCAN+rVV10 relaxed to zero stress. Its lower part is held, and the cut bonds there are capped with H or OH. That potential chose which silanols to condense, and annealed the top, and r²SCAN+rVV10 then chose among several forms. CH₃ took the place of every silanol's OH, and one Si bears two. Here its cell has 55 O, 29 Si, 25 H and 6 C in all, on 1.45 nm², which makes 0.69 of the added species per nm². This is one patch of 1.5 nm² of one glass, whose sites differ from each other and from other patches'. It has strained small rings, and hollows about 5 Å deep. Its CH₃ are crowded, so taking one off can also release strain.", "definition": "A binding energy is the energy that takes one electron out of that atom's core shell, with the other electrons relaxed and the nuclei held, as in the main line of an X-ray photoelectron spectrum (XPS). It counts from the clean face's vacuum level, with the substrate's own lines held where they are on the clean face, as spectra are aligned in practice. A measured spectrum counts from the sample's Fermi level, and so lies several eV lower, so it's the distances between the lines here, the substrate's included, that compare with one. A shift is this line less the other, so that a positive one is a higher binding energy. Its initial-state part is the change in the depth of the shell's Kohn–Sham level without a hole, and its final-state part is the rest, which is negative where the hole is better screened. Satellites, multiplets and vibrations are left out.", "method": "Plane-wave PAW DFT in VASP 6.6.1, in r²SCAN, HSE06 and PBEsol, all on that one structure, with a cutoff of 450 eV, real-space projectors, Gaussian smearing of 0.05 eV, the Γ point, and the Coulomb kernel cut off across the vacuum. The PAW files are O, Si_GW, H and C. Each energy is the difference of two self-consistent total energies, with and without the hole (ΔSCF). The hole is spherical and has no spin, and the rest of the core is frozen. The runs are spin-polarised, with the total moment held at 1 μB. The electron leaves the slab. Our own classical correction turns the thin slab, with a hole in every cell, into a thick solid with one hole. It treats the hole as a charge in a layered dielectric (after Komsa and Pasquarello, Phys. Rev. Lett. 110, 095505, 2013), whose permittivity is the slab's own answer to a field in r²SCAN. With a hole the bands' fillings are held, with few or no empty bands, so VASP's warnings of too few bands and of their order are expected. The energy is minimised until a step gains under 3 meV, or for at most 21 steps (twice, if those still gain over 30), in PBEsol from the ground state's orbitals, and then in each other functional from the last one's. That aims at the state which grows out of the ground state, though where the hole pulls an empty level down, electrons can drift into it. Charges are Bader's, from critic2, and count the hole's own. They're only a rough guide to a shift, since a hole makes its atom's basin swell, and the border between two atoms of one element moves easily. So a species' gain of Bader electrons overstates what the hole draws from the slab, most of all where its atom is bonded to the surface. A bond here is a distance within about 0.4 Å of the sum of two covalent radii.", "scale": "The calculation gives only differences, so each functional is made to match one measured line of each element, which no shift depends on: O 1s at 539.9 eV in H2O gas (as given by Ozaki et al., 2016); Si 2p3/2 at 107.1 eV in SiH4 gas (our estimate from the 107.3 eV that Ozaki et al., 2016 give for Si 2p, which we take for the doublet's centre); C 1s at 290.84 eV in CH4 gas (as given by Wang and Chong, 2025).", "known_errors": "Our lab check was on OH, water and small molecules on oxides, half of them on TiO₂. r²SCAN missed 14 measured shifts between two lines of one element in one sample by 0.30 eV on average, or 11% of their mean size (HSE06 by 0.31 eV and PBEsol by 0.29 eV), and by 1.1 at most, and had the right sign in 14 of the 14 of 0.2 eV or more. It missed 4 distances between lines of unlike elements by 0.34 eV on average, or 0.16% (HSE06 by 0.26 eV and PBEsol by 0.53 eV), and by 0.5 at most. That met our own marks. It had no case like this one, with such a species on this sort of substrate, so these values' errors may be larger. On the molecules by which we chose the PAW files, r²SCAN's shifts differed on average from those of all-electron PySCF, whose whole core relaxes, by 0.03 eV for O (2%; 8 molecules; 0.05 eV in the final-state part alone), 0.18 eV for Si (7%; 6 molecules; 0.11 eV in the final-state part alone) and 0.05 eV for C (1%; 10 molecules; 0.03 eV in the final-state part alone). In tests on a few insulators and semiconductors, a line moved by 0.03 eV on average and 0.16 at most with the holes twice as far apart, at the same coverage (21 holes, in PBEsol); by 0.03 eV on average and 0.10 at most with a thicker slab (9 holes, in PBEsol); by 0.01 eV on average and 0.08 at most with a finer k-mesh (15 holes, in PBEsol); by 0.03 eV on average and 0.13 at most with a cutoff of 600 eV and exact projectors (9 holes, in r²SCAN). Between our thin slabs of one compound, the distance of the substrate's own lines from each other varies by up to about 0.4 eV (0.7 in SrTiO₃). No shift of a surface species from a free molecule was checked against measurements, and such a one also has the error of the face's vacuum level. The lines are for this coverage, and include the field of the species in the other cells. In three PBEsol tests outside metals, a quarter of the coverage moved a line by 0.14 to 0.37 eV, or 14 to 27% of the species' change to the vacuum level. A line also depends on its structure: bonds 0.02 Å shorter moved one molecule's Hf 4f by 0.22 eV.", "substrate": {"about": "Its own lines are of a hole on one atom near the clean slab's middle, which is only 5 Å under its outermost atoms, moved by their initial-state shifts to the mean of that element's atoms there.", "binding_energy_eV": {"Si 2p3/2": {"r²SCAN": 108.09, "HSE06": 108.1, "PBEsol": 107.83}, "O 1s": {"r²SCAN": 537.34, "HSE06": 537.28, "PBEsol": 537.31}}, "standard_deviation_of_those_atoms'_levels_in_r²SCAN_eV": {"Si": 0.22, "O": 0.18}, "electronic_permittivity_in_the_slab's_middle_in_r²SCAN": 2.3, "change_of_the_vacuum_level_from_the_clean_face's_in_r²SCAN_eV": -0.08}, "lines": [{"line": "O 1s", "atom": "O1", "which_is": "O in OH, bonded to H, and to Si of the surface", "atoms_like_it_with_itself": 1, "bond_lengths_ang": {"H": [0.96], "surface Si": [1.64]}, "height_over_the_clean_face's_outermost_heavy_atom_ang": -1.8, "binding_energy_eV": {"r²SCAN": 537.77, "HSE06": 537.72, "PBEsol": 537.69}, "shifts": [{"from": "the substrate's own line", "eV": {"r²SCAN": 0.43, "HSE06": 0.44, "PBEsol": 0.39}, "initial-state_part_in_r²SCAN_eV": 0.03, "final-state_part_in_r²SCAN_eV": 0.4}, {"from": "free H2O's O bonded to 2 H", "eV": {"r²SCAN": -2.13, "HSE06": -2.18, "PBEsol": -2.21}, "initial-state_part_in_r²SCAN_eV": 0.11, "final-state_part_in_r²SCAN_eV": -2.24}], "in_r²SCAN": {"bader_charge_without_and_with_the_hole_e": [-1.46, -0.9], "species'_gain_of_bader_electrons_with_the_hole": 0.22, "correction_for_the_hole's_images_already_included_eV": 2.2}}, {"line": "Si 2p3/2", "atom": "Si2", "which_is": "surface Si bonded to 2 O and C, and to O of the species", "atoms_like_it_with_itself": 1, "bond_lengths_ang": {"O": [1.62, 1.64], "C": [1.84], "species O": [1.64]}, "height_over_the_clean_face's_outermost_heavy_atom_ang": -1.9, "binding_energy_eV": {"r²SCAN": 107.46, "HSE06": 107.49, "PBEsol": 107.29}, "shifts": [{"from": "the substrate's own line", "eV": {"r²SCAN": -0.63, "HSE06": -0.62, "PBEsol": -0.55}, "initial-state_part_in_r²SCAN_eV": -0.67, "final-state_part_in_r²SCAN_eV": 0.04}], "in_r²SCAN": {"bader_charge_without_and_with_the_hole_e": [3.11, 3.03], "correction_for_the_hole's_images_already_included_eV": 2.18}}, {"line": "C 1s", "atom": "C3", "which_is": "surface C bonded to 3 H", "atoms_like_it_with_itself": 1, "bond_lengths_ang": {"H": [1.08, 1.08, 1.08]}, "height_over_the_clean_face's_outermost_heavy_atom_ang": -1.0, "doubt": "Its energy was slow to settle, probably as electrons drifted into a level that the hole pulls down. So every functional's value may include some or all of that transfer, and a measured line may be split, or lie higher. The atom has a moment, so its measured line is split by the hole's spin, and this is only about the mean of those parts.", "binding_energy_eV": {"r²SCAN": 290.5, "HSE06": 290.52, "PBEsol": 290.44}, "in_r²SCAN": {"bader_charge_without_and_with_the_hole_e": [-0.17, -0.77], "moment_without_and_with_the_hole_muB": [0.48, 0.66], "correction_for_the_hole's_images_already_included_eV": 2.25}}], "agreement_of_the_functionals": {"shifts_whose_sign_they_agree_on": 3, "shifts_whose_sign_they_disagree_on": 0, "their_mean_span": "0.07 eV, or 7% of the shifts' mean size"}, "clean_face's_top_atoms'_binding_energies_in_r²SCAN_eV": ["C bonded to 3 H and Si, 0.7 Å deep: 289.31", "Si bonded to 3 O and C, 1.6 Å deep: 107.43", "O bonded to 2 Si, 1.6 Å deep: 537.11", "Si bonded to 2 O and 2 C, 1.8 Å deep: 106.66", "Si bonded to 4 O, 2.1 Å deep: 108.08"], "structure": {"about": "In Å, with z along the outward normal. The atoms with lines are numbered, and the rest of the species and the slab's nearest atoms follow.", "cell_ang": [[12.048, 0.0, 0.0], [-0.184, 12.041, 0.0], [0.0, 0.0, 22.0]], "atoms": ["O1 0.00 0.00 0.00", "Si2 -0.60 1.52 -0.12", "C3 6.07 -1.64 0.78", "H 0.72 -0.13 0.61", "H 6.74 -2.45 0.56", "H 5.70 -1.50 1.79", "H 5.77 -0.95 0.01", "O -1.05 1.71 -1.67", "O 0.63 2.53 0.28", "C -2.05 1.87 0.96", "H 2.71 -0.11 0.72", "C 2.81 0.85 1.23", "H 2.31 0.80 2.20", "H -2.36 2.91 0.83", "H -2.89 1.24 0.67", "H -1.84 1.71 2.01", "H -1.22 -0.72 2.07", "O -2.03 -1.42 -1.17", "Si 2.23 2.27 0.19", "Si -1.72 -2.30 0.19", "H 2.15 -2.37 1.82", "C -1.99 -1.42 1.79", "Si -1.39 2.86 -2.74", "O 1.66 -2.35 -1.28", "O -0.07 -1.04 -2.91", "O -0.31 -3.13 0.19", "H 3.35 -3.40 1.04", "H -2.95 -0.90 1.77"]}, "run_times": ["the ground state of a slab in VASP, in PBEsol and then r²SCAN and then HSE06, with its answer to a field (115 atoms): 1,439 s on 16 vCPUs (Intel Xeon).", "a core hole of a slab in VASP, in PBEsol and then r²SCAN and then HSE06, 3 runs (115 atoms): 763 to 895 s each on 16 vCPUs (AMD EPYC)."]}